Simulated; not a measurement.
{"formula": "La2Pd2Ag", "space_group": "P4/mbm", "property": "plasma frequency and Fermi velocity", "method": {"name": "r²SCAN", "program": "The DFT code and BoltzTraP2 26.3.1", "known_error": "In our tests on 28 metals, its plasma frequencies missed the measured ones by 13% in the median and were mostly too high, most of all in the magnets Fe and FeSn, at 1.7 and 2.6 times the measured."}, "notes": ["BoltzTraP2 interpolated the bands from 1440 irreducible k-points. The sums over the Fermi surface are at 300 K, without spin–orbit coupling. The plasma frequency is Drude's, unscreened. All electrons are taken to have one mean free path λ, which isn't calculated. Correlations that make electrons heavier are left out."], "structure": {"cell": {"a": 7.849, "c": 3.931}, "sites": [["La", "4g", 0.1749, 0.6749, 0], ["Pd", "4h", 0.3714, 0.8714, 0.5], ["Ag", "2b", 0, 0, 0.5]], "relaxed_in": "r²SCAN", "starting_structure": "a calculated one from the Alexandria database"}, "values": {"plasma_frequency_eV": 3.42, "rms_fermi_velocity_1e5_m_per_s": 3.8, "resistivity_times_mean_free_path_1e-16_ohm_m2": 17.4, "lowest_plasma_frequency_eV": 3.34, "highest_plasma_frequency_eV": 3.56, "resistivity_times_mean_free_path_along_best_axis_1e-16_ohm_m2": 15.3, "resistivity_times_mean_free_path_along_worst_axis_1e-16_ohm_m2": 18.8}, "ground_state": {"method": "r²SCAN", "program": "dft", "energy_above_hull_meV_per_atom": 10, "magnetic_order": "none"}, "notes_on_the_results": {"notes": ["The plasma frequency is 3.34 eV in the ab plane and 3.56 along c, with a root mean square of 3.42. On their own k-mesh, these sums have 0.75 states per eV and atom at the Fermi level.", "The resistivity times λ is 18.8 × 10⁻¹⁶ Ω m² in the ab plane and 15.3 along c, with a harmonic mean of 17.4."]}, "run_times": {"this_property": ["r²SCAN single point with band energies (10 atoms, 180 k-points, bands at 42 k-points): 24 s on 4 vCPUs (AMD EPYC).", "r²SCAN single point with band energies, 9 runs (10 atoms, 180 k-points): from 10 s (bands at 100 k-points) to 30 s (bands at 720 k-points) on 16 vCPUs (AMD EPYC), summing to 3.2 min.", "BoltzTraP2, band interpolation and Boltzmann transport, 5 runs (10 atoms, 8 bands): from 3 s (42 irreducible k-points) to 15 s (1,440 irreducible k-points) on 4 vCPUs (AMD EPYC), summing to 31 s.", "Together these used 55 vCPU-minutes."]}}